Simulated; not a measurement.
{"material": "amorphous SiO₂/largely crystalline HfO₂ with an oxide layer of 50% Bi and 50% Ge", "family": "dipole layers between amorphous silica and largely crystalline hafnia", "design": {"dopant": "Ge", "codopant": "Bi", "share": 50}, "added_cations_1e14_per_cm2": {"Bi": 3.63, "Ge": 3.63}, "method": "Learned potentials made this structure. NEP89 quenched the two films, and PET-MAD relaxed them, and then, with every mass set to 25 u, melted the middle of the stack at 5000 K, held it at 3200 K for 4.5 ps, cooled it to 1400 K in 9 ps and then to 100 K, and relaxed it. r²SCAN at 500 eV (PAW, Γ point, dipole correction) then relaxed it for up to 12 steps, towards 0.12 eV/Å. Atoms tagged 0 stayed where the potentials put them, and those tagged 2 moved as one body. The undoped stacks' and crystalline oxides' values were calculated beforehand in the DFT code, with the same PAW files. A threshold shift is the vacuum step of a blank, which is the same stack with a layer of HfO₂, less this stack's.", "check_against_measurements": "This method missed its check: for six elements, differences between mean shifts were 0.32 V off, where 0.25 was allowed and predicting no change gives 0.44. That supports a large change's direction, and not its size. The other quantities are unchecked. No measured shift was compared for Bi. No measured shift was compared for Ge.", "limits": "There is no silicon channel, gate metal or fixed charge, and the layer was put at the interface by hand. The potentials have no explicit long-range electrostatics. PET-MAD's energies favour large dipoles more than r²SCAN's do, so it probably exaggerates differences between layers. The slab's free faces can set its gap. The melt's height is fixed by an assumed volume for each oxide, which the added thickness mostly repeats.", "note": "This is one small glass. Its step scatters from glass to glass by 0.6 to 1.2 V, depending on the layer, so only the mean of many is a prediction. A state's shares are as the DFT code divides it among the atoms, and another division would give other shares.", "zero_of_the_shifts": "The blank only adds HfO₂ to HfO₂, which should shift nothing, yet its vacuum step lies 0.26 ± 0.05 V from that of the stack with no layer, for an unknown cause. So the zero of these shifts is unsure by about that much, and those from the blank were mostly more negative than the measured ones.", "threshold_shift_of_all_cells_V": {"mean": -0.493, "standard_error": 0.067, "cells": 128, "mean_from_the_stack_with_no_layer": -0.228}, "r2SCAN": {"vacuum_step_hafnia_less_silica_eV": -1.534, "slab_gap_eV": 3.8, "highest_filled_state_shares": {"O": 0.96, "Si": 0.0, "Hf": 0.04, "Bi": 0.0, "Ge": 0.0}, "lowest_empty_state_shares": {"O": 0.43, "Si": 0.01, "Hf": 0.03, "Bi": 0.51, "Ge": 0.02}, "threshold_shift_V": 0.041, "largest_force_left_eV_per_angstrom": 0.095, "dopants": {"Bi": {"effective_coordination_number": 3.82, "oxygen_bond_angstrom": 2.211, "share_of_its_oxygens_on_Si": 0.54, "share_of_its_oxygens_on_Hf": 0.38}, "Ge": {"effective_coordination_number": 4.39, "oxygen_bond_angstrom": 1.802, "share_of_its_oxygens_on_Si": 0.24, "share_of_its_oxygens_on_Hf": 0.65}}, "Si_O_Si_bridges": 41, "oxygens_on_one_Si": 14, "O_O_bonds": 0}, "HSE06_on_that_structure": {"vacuum_step_hafnia_less_silica_eV": -1.649, "slab_gap_eV": 4.825}, "structure_from_the_learned_potentials": {"cell_angstrom": [10.5, 10.5, 29.0], "elements": "O Si Si O O Si Si O O Si O O Si O O O O O Si O O O O O O O O O Si O O Si O O O Si Si O O O Si O O O Si O O Si O O Si Si Si O Si O O O O Si O O Si Si Si O Si Si O O O O Hf Hf O Hf Hf O O O Hf Hf O O O O O O O O O O Hf O O O Hf Hf Hf O O O O O O Hf O Hf O O O O O O O O O Hf Hf Hf O O O Hf O O O Hf O O Hf Hf Hf O O Hf O O Hf O O Hf O Hf O Bi O Ge O Ge O O O O Bi O O Bi O Bi O O O Ge O Ge", "tags": "1000101111101001001100001010101011101111000010000101110001101010001001101211121122121222121222211212211122211212112222212111111212112122221111221111111111111111111111", "positions_angstrom": [[10.0, 0.036, 9.669], [2.773, 7.508, 5.883], [5.548, 6.995, 6.687], [3.584, 1.217, 7.628], [3.56, 2.697, 9.895], [3.217, 6.475, 8.393], [9.399, 2.774, 12.065], [5.934, 6.054, 16.398], [2.118, 0.595, 9.847], [4.026, 3.611, 11.177], [8.547, 2.552, 8.843], [2.497, 7.604, 7.482], [2.113, 0.057, 11.396], [8.548, 8.969, 5.725], [0.393, 4.509, 6.461], [8.747, 9.186, 11.759], [6.854, 7.806, 7.199], [10.115, 5.268, 8.824], [3.476, 1.239, 9.235], [2.908, 9.149, 11.33], [9.142, 8.653, 8.295], [6.147, 5.694, 5.925], [2.276, 0.732, 5.495], [8.913, 0.657, 7.262], [9.713, 3.766, 10.847], [10.33, 0.14, 5.117], [0.629, 10.278, 11.966], [8.212, 4.478, 7.168], [9.683, 10.386, 11.246], [4.796, 1.503, 5.345], [7.459, 4.749, 9.652], [2.027, 4.667, 6.415], [2.957, 6.816, 9.945], [9.012, 1.291, 11.631], [4.698, 0.359, 9.857], [0.05, 9.358, 8.715], [6.017, 4.016, 9.401], [2.721, 1.171, 12.403], [6.286, 0.596, 12.004], [1.642, 7.15, 12.202], [6.69, 4.342, 6.626], [7.545, 0.778, 5.001], [4.416, 7.71, 5.73], [2.776, 3.269, 6.005], [6.09, 0.932, 10.43], [5.593, 3.934, 7.768], [2.401, 5.958, 5.447], [9.656, 5.201, 7.277], [9.346, 6.672, 6.666], [2.604, 3.96, 11.929], [8.824, 0.057, 5.73], [7.916, 2.681, 16.901], [1.929, 6.973, 13.806], [0.884, 8.373, 9.759], [1.202, 10.078, 5.823], [2.55, 5.073, 7.903], [4.798, 6.534, 8.047], [1.733, 5.372, 14.139], [4.881, 4.735, 10.318], [6.364, 1.635, 5.758], [6.198, 2.506, 10.024], [6.475, 1.238, 7.341], [8.942, 4.052, 9.466], [3.366, 1.736, 6.112], [7.773, 1.135, 8.324], [0.888, 9.844, 7.413], [2.05, 7.85, 10.798], [8.456, 7.984, 6.99], [6.737, 3.186, 5.513], [4.94, 3.112, 12.405], [7.294, 0.24, 9.573], [1.851, 8.677, 5.229], [2.752, 5.91, 18.601], [4.543, 2.26, 23.573], [9.489, 2.35, 17.139], [8.086, 3.141, 19.963], [9.971, 6.0, 18.631], [2.792, 1.111, 23.997], [0.783, 7.783, 14.65], [8.46, 8.24, 15.022], [2.79, 10.177, 22.47], [6.295, 10.176, 22.468], [2.425, 2.812, 14.689], [4.543, 3.512, 21.991], [5.822, 8.935, 15.746], [6.295, 8.803, 23.938], [9.793, 8.802, 23.949], [8.054, 8.764, 21.986], [1.103, 7.227, 18.309], [2.791, 6.364, 23.998], [6.26, 9.84, 20.398], [4.543, 0.788, 22.182], [9.79, 4.922, 22.474], [8.042, 6.04, 22.178], [6.294, 1.111, 23.996], [2.847, 9.96, 20.405], [7.936, 8.367, 19.795], [4.542, 7.51, 23.57], [4.635, 7.439, 16.117], [1.035, 8.764, 21.986], [8.045, 3.514, 21.989], [2.561, 2.182, 19.924], [9.873, 5.934, 16.481], [4.47, 4.639, 18.475], [1.042, 0.791, 22.181], [2.789, 4.923, 22.476], [4.541, 6.038, 22.183], [10.006, 0.775, 18.436], [6.365, 4.613, 20.281], [6.294, 3.552, 23.944], [9.474, 10.021, 17.041], [8.045, 0.791, 22.178], [4.373, 9.886, 18.453], [9.323, 5.777, 13.916], [1.042, 3.513, 21.994], [2.788, 8.803, 23.938], [6.292, 6.362, 23.997], [8.045, 2.258, 23.571], [6.292, 4.924, 22.473], [4.552, 8.461, 19.899], [4.544, 8.763, 21.986], [8.159, 1.26, 19.167], [7.614, 0.225, 14.308], [6.224, 5.797, 18.445], [6.178, 2.124, 20.182], [8.15, 3.283, 12.93], [9.502, 4.763, 20.243], [8.044, 7.51, 23.569], [2.724, 4.607, 20.394], [9.788, 3.55, 23.948], [6.191, 0.628, 18.769], [1.057, 8.642, 19.82], [1.039, 7.511, 23.57], [2.813, 7.404, 20.103], [9.789, 6.358, 23.998], [9.793, 10.172, 22.471], [9.792, 1.107, 23.999], [1.04, 6.039, 22.182], [4.535, 3.277, 19.899], [9.842, 7.481, 20.048], [9.893, 9.951, 20.133], [7.699, 9.754, 16.171], [2.792, 3.553, 23.949], [1.042, 2.257, 23.576], [7.462, 3.794, 18.066], [6.508, 2.22, 13.71], [8.07, 6.707, 18.426], [2.021, 2.673, 13.003], [2.972, 5.837, 16.59], [1.214, 3.412, 20.044], [3.459, 7.305, 14.35], [10.293, 2.382, 19.844], [7.204, 9.355, 18.164], [6.226, 7.272, 20.013], [7.087, 9.189, 12.989], [1.488, 10.484, 18.384], [7.814, 3.428, 15.475], [3.521, 4.637, 14.931], [4.382, 1.758, 18.444], [9.908, 4.12, 15.048], [0.248, 2.742, 13.0], [1.079, 4.546, 18.599], [4.5, 7.232, 18.176], [3.047, 0.607, 18.988], [6.964, 1.31, 16.858], [9.722, 7.054, 15.044]]}, "structure_after_r2SCAN": {"cell_angstrom": [10.5, 10.5, 29.0], "elements": "O Si Si O O Si Si O O Si O O Si O O O O O Si O O O O O O O O O Si O O Si O O O Si Si O O O Si O O O Si O O Si O O Si Si Si O Si O O O O Si O O Si Si Si O Si Si O O O O Hf Hf O Hf Hf O O O Hf Hf O O O O O O O O O O Hf O O O Hf Hf Hf O O O O O O Hf O Hf O O O O O O O O O Hf Hf Hf O O O Hf O O O Hf O O Hf Hf Hf O O Hf O O Hf O O Hf O Hf O Bi O Ge O Ge O O O O Bi O O Bi O Bi O O O Ge O Ge", "tags": "1000101111101001001100001010101011101111000010000101110001101010001001101211121122121222121222211212211122211212112222212111111212112122221111221111111111111111111111", "positions_angstrom": [[9.965, 0.017, 9.683], [2.773, 7.508, 5.883], [5.548, 6.995, 6.687], [3.584, 1.217, 7.628], [3.483, 2.742, 9.848], [3.217, 6.475, 8.393], [9.388, 2.782, 12.095], [5.326, 6.425, 16.365], [2.082, 0.612, 9.852], [3.912, 3.696, 11.106], [8.538, 2.56, 8.851], [2.497, 7.604, 7.482], [2.071, 0.091, 11.41], [8.548, 8.969, 5.725], [0.393, 4.509, 6.461], [8.681, 9.251, 11.837], [6.854, 7.806, 7.199], [10.115, 5.268, 8.824], [3.431, 1.264, 9.23], [2.848, 9.165, 11.346], [9.142, 8.653, 8.295], [6.147, 5.694, 5.925], [2.276, 0.732, 5.495], [8.913, 0.657, 7.262], [9.617, 3.812, 10.89], [10.33, 0.14, 5.117], [0.586, 10.309, 11.975], [8.212, 4.478, 7.168], [9.635, 10.409, 11.265], [4.796, 1.503, 5.345], [7.431, 4.784, 9.638], [2.027, 4.667, 6.415], [2.944, 6.835, 9.949], [8.961, 1.328, 11.617], [4.658, 0.401, 9.853], [0.05, 9.358, 8.715], [5.986, 4.055, 9.393], [2.678, 1.228, 12.397], [6.208, 0.704, 11.984], [1.399, 7.212, 12.113], [6.69, 4.342, 6.626], [7.545, 0.778, 5.001], [4.416, 7.71, 5.73], [2.776, 3.269, 6.005], [6.048, 0.988, 10.405], [5.593, 3.934, 7.768], [2.401, 5.958, 5.447], [9.656, 5.201, 7.277], [9.346, 6.672, 6.666], [2.493, 4.034, 11.863], [8.824, 0.057, 5.73], [7.318, 3.074, 16.836], [1.522, 7.099, 13.734], [0.882, 8.372, 9.707], [1.202, 10.078, 5.823], [2.55, 5.073, 7.903], [4.798, 6.534, 8.047], [1.368, 5.506, 14.092], [4.814, 4.787, 10.254], [6.364, 1.635, 5.758], [6.16, 2.557, 10.023], [6.475, 1.238, 7.341], [8.913, 4.07, 9.472], [3.366, 1.736, 6.112], [7.773, 1.135, 8.324], [0.888, 9.844, 7.413], [2.005, 7.872, 10.772], [8.456, 7.984, 6.99], [6.737, 3.186, 5.513], [4.826, 3.22, 12.336], [7.259, 0.269, 9.579], [1.851, 8.677, 5.229], [2.125, 6.353, 18.541], [3.897, 2.728, 23.502], [8.89, 2.686, 17.016], [7.454, 3.564, 19.909], [9.336, 6.429, 18.549], [2.146, 1.579, 23.926], [0.344, 7.944, 14.499], [8.053, 8.506, 15.03], [2.143, 10.645, 22.399], [5.649, 10.644, 22.397], [2.429, 2.936, 14.656], [3.896, 3.98, 21.92], [5.359, 9.252, 15.656], [5.648, 9.271, 23.867], [9.146, 9.27, 23.878], [7.407, 9.232, 21.916], [0.471, 7.652, 18.24], [2.144, 6.832, 23.928], [5.605, 10.311, 20.325], [3.896, 1.256, 22.111], [9.144, 5.39, 22.403], [7.396, 6.508, 22.108], [5.647, 1.579, 23.925], [2.222, 10.437, 20.33], [7.309, 8.812, 19.742], [3.896, 7.978, 23.499], [4.085, 7.844, 16.062], [0.388, 9.232, 21.916], [7.398, 3.982, 21.918], [1.917, 2.64, 19.846], [9.338, 6.21, 16.428], [3.851, 5.073, 18.421], [0.395, 1.259, 22.11], [2.143, 5.391, 22.406], [3.895, 6.506, 22.112], [9.385, 1.197, 18.4], [5.736, 5.055, 20.209], [5.648, 4.02, 23.873], [8.901, 10.257, 17.169], [7.398, 1.259, 22.107], [3.729, 10.328, 18.358], [8.827, 6.048, 13.831], [0.395, 3.981, 21.923], [2.142, 9.271, 23.867], [5.646, 6.83, 23.926], [7.398, 2.726, 23.501], [5.646, 5.392, 22.402], [3.93, 8.928, 19.83], [3.897, 9.231, 21.916], [7.524, 1.694, 19.084], [7.352, 0.418, 14.309], [5.598, 6.247, 18.429], [5.546, 2.569, 20.098], [8.197, 3.279, 13.078], [8.861, 5.216, 20.176], [7.398, 7.978, 23.498], [2.105, 5.068, 20.329], [9.142, 4.018, 23.877], [5.558, 1.076, 18.673], [0.416, 9.08, 19.746], [0.393, 7.979, 23.5], [2.18, 7.882, 20.021], [9.143, 6.826, 23.928], [9.146, 10.64, 22.401], [9.146, 1.575, 23.928], [0.394, 6.507, 22.112], [3.892, 3.716, 19.838], [9.213, 7.936, 19.968], [9.266, 10.416, 20.11], [7.207, 10.02, 16.161], [2.146, 4.021, 23.878], [0.395, 2.725, 23.505], [6.886, 4.189, 17.997], [6.291, 2.348, 13.677], [7.44, 7.158, 18.354], [1.992, 2.753, 12.994], [2.378, 6.229, 16.557], [0.57, 3.856, 19.99], [3.017, 7.527, 14.299], [9.639, 2.832, 19.784], [6.535, 9.776, 18.122], [5.601, 7.726, 19.987], [6.961, 9.304, 12.982], [0.861, 10.947, 18.303], [7.229, 3.844, 15.411], [3.159, 4.938, 15.035], [3.743, 2.21, 18.37], [9.342, 4.324, 14.895], [0.229, 2.752, 13.008], [0.45, 4.972, 18.55], [3.911, 7.669, 18.128], [2.416, 1.06, 18.899], [6.376, 1.699, 16.753], [9.286, 7.278, 14.987]]}, "run_times": ["melt and quench of 2 cells with the learned potential PET-MAD, 64 runs (166 atoms): 2,166 to 7,622 s each on 4 vCPUs (AMD EPYC, Intel Xeon).", "r²SCAN relaxation, 128 runs (166 atoms): 136 to 1,329 s each on 16 vCPUs (AMD EPYC, Intel Xeon).", "HSE06 single point, 4 runs (166 atoms): 404 to 640 s each on 16 vCPUs (AMD EPYC, Intel Xeon)."]}